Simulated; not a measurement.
{"formula": "VBO4", "space_group": "I-4", "property": "orbital make-up of the electronic states", "method": {"name": "r²SCAN, with Löwdin's projections of the states", "program": "our DFT code", "known_error": "In our tests on 61 crystals, our DFT code and VASP agreed within 0.05 eV on a centre and 1 point on a share nine times in ten, but another choice of orbitals often changes a share by 10 to 60% of itself, and typically moves a centre by 0.1 eV, or by 0.3 for an early metal's d and 0.7 for a metal's p."}, "notes": ["Our DFT code projects the states on free atoms' orbitals, made orthogonal by Löwdin's method, and our own script averages over energy, so counts and shares are approximate.", "A shell's centre is the mean energy of the middle 80% of its filled states, over all its element's atoms, and its marks are the means around their 10% and 90% points. Its count includes its share of the bonds, so a formally empty shell has one too.", "What a shell has below the lowest energy that is counted, as in the 2s bands of N, O and F, is left out, so its count can be short.", "Energies are from the valence-band top, and states are counted down to −12 eV. A shell may have gaps between its marks, so its centre is a mean and needn't be a level. Weight in a distant band can pull a mark far out, and the centre too.", "The shares of the highest filled and the lowest empty state are means over any states that are degenerate with them. Those within 0.3 eV can differ, since a flatter band nearby can outweigh that state.", "The rest of the states lies in shells that aren't named, such as most elements' outer s, or in no orbital, as between the atoms. Most metals' empty p shells aren't projected on, so their neighbours' counts and shares take in part of that weight.", "The remaining notes are on the crystal's structure and ground state.", "In our tests on thirteen oxides of pentavalent V, the gap in r²SCAN was from 13% narrower than the measured one to 30% wider, and more often wider."], "caution": "The crystal's structure or ground state is in some doubt; see the notes after the results.", "structure": {"cell": {"a": 4.823, "c": 7.226}, "sites": [["V", "2a", 0, 0, 0], ["B", "2c", 0, 0.5, 0.25], ["O", "8g", 0.0997, 0.2727, 0.1342]], "relaxed_in": "r²SCAN", "starting_structure": "a calculated one from the Materials Project"}, "values": {"filled_shells": {"V 3d": {"electrons_per_atom": 2.9, "centre_eV": -3.42, "lower_mark_eV": -6.0, "upper_mark_eV": -1.4}, "B 2p": {"electrons_per_atom": 0.9, "centre_eV": -5.19, "lower_mark_eV": -5.5, "upper_mark_eV": -4.1}, "O 2p": {"electrons_per_atom": 4.8, "centre_eV": -2.6, "lower_mark_eV": -5.9, "upper_mark_eV": -0.4}}, "shares_within_0.3_eV_of_the_valence_band_top_percent": {"O 2p": 98, "V 3d": 1, "the rest": 1}, "shares_within_0.3_eV_of_the_conduction_band_bottom_percent": {"V 3d": 72, "O 2p": 21, "B 2p": 2, "the rest": 5}, "shares_of_the_highest_filled_state_percent": {"O 2p": 99, "the rest": 1}, "shares_of_the_lowest_empty_state_percent": {"V 3d": 75, "O 2p": 20, "B 2p": 3, "the rest": 2}}, "ground_state": {"method": "r²SCAN", "program": "our DFT code", "energy_above_hull_meV_per_atom": 15, "magnetic_order": "none"}, "notes_on_the_results": {"notes": ["The remaining notes are on the crystal's structure and ground state.", "Learned potentials relaxed some other structures of this formula and put them higher, and DFT didn't calculate them, so one may still be lower."]}, "run_times": {"this_property": ["Our DFT code, r²SCAN single point with density of states (6 atoms, 7×7×7 k-mesh, 15×15×15 k-mesh for the density of states): 13 s on 16 vCPUs (AMD EPYC)."]}}